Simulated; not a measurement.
{"formula": "CoSi", "space_group": "P2_13", "property": "relaxed structure and ground state", "method": {"name": "PBEsol", "program": "VASP 6.6.1", "in_general": "The crystal is relaxed with density functional theory in VASP, a plane-wave PAW code, using PBEsol, a GGA functional, with spin. DFT starts from a learned potential's guess (PET-MAD or PET-OMat) where that lies near the starting structure, and from the starting structure too where the guess goes far. A few collinear magnetic orders are tried wherever a moment survives, and the relaxation keeps the starting symmetry unless such an order lowers it. All this is at 0 K, for perfectly ordered crystals, without zero-point energy, spin–orbit coupling, a Hubbard U or long-range dispersion forces. VASP gives the energies, forces and stresses, and our own optimiser moves the atoms and the cell, with the stress corrected for the finite cutoff."}, "structure": {"cell": {"a": 4.387}, "sites": [["Co", "4a", 0.1041, 0.1041, 0.1041], ["Si", "4a", 0.4066, 0.4066, 0.4066]], "relaxed_in": "PBEsol", "starting_structure": "a measured one from the Crystallography Open Database", "before_relaxation": {"space_group": "P2_13", "cell": {"a": 4.438}, "sites": [["Co", "4a", 0.11, 0.11, 0.11], ["Si", "4a", 0.407, 0.407, 0.407]]}}, "values": {"volume_Å3_per_atom": 10.55, "density_g_per_cm3": 6.85, "formation_energy_eV_per_atom": -0.729, "band_gap_eV": 0.0, "magnetic_order": "none"}, "measured": ["Measured at an unlisted temperature: a = 4.438 Å (Boren, Arkiv foer Kemi, Mineralogi och Geologi, A 11, 1, 1933; COD 1010036). Cells that old were often given in kX units, and so may be 0.2% too short. The relaxed volume is 3.4% smaller. In the measured cell, the relaxed fractional coordinates put every atom within 0.05 Å of its measured place."], "notes_on_the_results": {"notes": ["Relaxed CoSi: space group P2_13, 8 atoms in the primitive cell, 10.55 Å³ per atom, 6.85 g/cm³", "Neighbours: Co has 7 Si (1 at 2.30, 3 at 2.32 and 3 at 2.40 Å) and 6 Co at 2.70 Å. Si has 7 Co (1 at 2.30, 3 at 2.32 and 3 at 2.40 Å) and 6 Si at 2.71 Å.", "Formation energy: −0.729 eV per atom, from ferromagnetic hcp Co (space group P6_3/mmc) and Si (space group Fd-3m).", "Magnetism: no moments. No lower state came from starting with parallel or opposed spins.", "Band gap (PBEsol): none, as the valence and conduction bands overlap, by at least 0.23 eV. The density of states at the Fermi level, averaged over about 0.1 eV, is 0.16 per eV per atom."]}, "run_times": {"this_calculation": ["The learned potential PET-OMat, first guess at the structure, which DFT may not use (8 atoms): 12 s on 4 vCPUs (AMD EPYC).", "VASP, PBEsol single point, 6 runs (8 atoms): from 12 s (432 k-points, light settings) to 47 s (250 k-points, spin-polarised, light settings) on 16 vCPUs, summing to 2.5 min.", "VASP, PBEsol single point, 4 runs (16 atoms, spin-polarised, light settings): from 72 s (5×5×5 k-mesh) to 3.2 min (216 k-points) on 32 vCPUs, summing to 9.6 min.", "The learned potential PET-OMat, finite-difference Hessian to precondition DFT's relaxation (8 atoms): 11 s on 4 vCPUs (AMD EPYC).", "VASP, PBEsol relaxation (8 atoms, 250 k-points, 3 steps): 49 s on 16 vCPUs (AMD EPYC).", "VASP, PBEsol single point with band energies (8 atoms, 9×9×9 k-mesh, bands at 351 k-points): 93 s on 16 vCPUs (AMD EPYC).", "Together these used 6.5 vCPU-hours."]}}